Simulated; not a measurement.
{"formula": "NiNb2O6", "space_group": "Pbcn", "property": "surface energy and band edges", "of": {"face": "(1 1 0)", "termination": "O, with O at 0.50 Å and NiNb at 0.63 Å beneath it as cut"}, "method": {"name": "r²SCAN+U (U = 2.4 eV on Ni) on a slab, with HSE06 for the band edges that are marked so", "program": "dft", "known_error": "Magnets with a gap are untested, and on ten faces of other crystals ionisation energies were on average 0.8 eV too low in r²SCAN and 0.4 eV off in HSE06, and up to 1.7 and 1.1 too low. No slab in those tests had a U."}, "notes": ["The slab was started in the crystal's magnetic order, and no other was tried at the face.", "The band edges are the crystal's own, and leave out the face's states in the gap.", "The moments are sizes, for each element's outermost atoms, however deep those lie. Each is within a sphere whose radius is about 0.4 of its atom's shortest bond, so a change in that bond at the face changes the value by that alone.", "The cut breaks 10.5 Ni–O (2.06 Å) and 5.2 Nb–O (1.95 Å) bonds per nm², for the two new faces together.", "With a U, the d or f electrons at a face may have several states, and no other was sought.", "The slab is bare and stoichiometric. A learned potential (PET-OMat) chose its cut and starting positions, from which r²SCAN+U relaxed it, with its middle held. A reconstruction may have been missed.", "The remaining notes are on the crystal's structure and ground state.", "In our tests on oxides of divalent Mn or Ni, the gap in r²SCAN with a U was mostly too narrow, by up to 1.8 eV.", "r²SCAN+U can choose the wrong magnetic order, or give one to a crystal that really has none."], "caution": "Some of these results are doubtful; see the notes after them.", "structure": {"cell": {"a": 14.085, "b": 5.701, "c": 5.021}, "sites": [["Ni", "4c", 0, 0.1546, 0.25], ["Nb", "8d", 0.1589, 0.3173, 0.7456], ["O", "8d", 0.0787, 0.1155, 0.9109], ["O", "8d", 0.0945, 0.3929, 0.4214], ["O", "8d", 0.2442, 0.3763, 0.0751]], "relaxed_in": "r²SCAN+U (U = 2.4 eV on Ni)", "starting_structure": "a measured one from the Crystallography Open Database", "slab": {"atoms": 108, "thickness_A": 15.9, "surface_cell": {"a": 5.02, "b": 15.19, "gamma": 90.0}}}, "values": {"surface_energy_J_per_m2": 1.2, "ionisation_energy_eV": 6.93, "electron_affinity_eV": 3.76, "ionisation_energy_hse06_eV": 7.56, "electron_affinity_hse06_eV": 3.41, "gap_at_face_eV": 3.06, "empty_surface_states_below_conduction_bottom_eV": 0.11, "tensile_surface_stress_averaged_over_directions_N_per_m": -0.6, "outer_atoms_move_out_from_slab_middle_A": {"O": 0.06}, "moment_within_spheres_of_topmost_atoms_μB": {"Ni": 1.65}, "their_moment_within_spheres_in_the_crystal_μB": {"Ni": 1.7}}, "ground_state": {"method": "r²SCAN+U", "program": "dft", "energy_above_hull_meV_per_atom": 0, "magnetic_order": "ferromagnetic", "kind_of_order_is_decided_in_this_method": false}, "notes_on_the_results": {"notes": ["The surface stress isn't converged with thickness: a thinner slab gives -1.0 N/m.", "The remaining notes are on the crystal's structure and ground state.", "The magnetic order is undecided, since the lowest states are too close to rank with confidence.", "The gap depends on the order: in r²SCAN+U and on the same k-points, another state, with opposed spins and no net moment, has a gap that is 0.15 eV wider."]}, "run_times": {"this_property": ["The learned potential PET-OMat, first guess at the structure, which DFT may not use (36 atoms): 11 s on 4 vCPUs (AMD EPYC).", "The learned potential PET-OMat, screening and relaxations of candidate slabs, 4 runs: from 2.1 min (at most 96 atoms, 1 face) to 13 min (at most 200 atoms, 11 faces) on 16 vCPUs (AMD EPYC), summing to 22 min.", "r²SCAN+U relaxation in a fixed cell, 8 runs (spin-polarised, cell with vacuum): from 34 s (36 atoms, 12 k-points, 7 steps) to 3.9 min (108 atoms, 8 k-points, 7 steps) on 16 vCPUs (AMD EPYC), summing to 15 min.", "r²SCAN+U single point, 14 runs (spin-polarised): from 15 s (36 atoms, 32 k-points) to 1.9 min (108 atoms, 8 k-points, cell with vacuum) on 16 vCPUs (AMD EPYC), summing to 12 min.", "r²SCAN+U single point (36 atoms, 9 k-points, spin-polarised, cell with vacuum): 51 s on 4 vCPUs (AMD EPYC).", "r²SCAN+U single point with band energies, 4 runs (spin-polarised, cell with vacuum): from 2.3 min (72 atoms, 16 k-points, bands at 38 k-points) to 3.8 min (108 atoms, 8 k-points, bands at 18 k-points) on 16 vCPUs (AMD EPYC), summing to 12 min.", "r²SCAN+U single point with band energies (36 atoms, 18 k-points, bands at 1 k-point, spin-polarised): 28 s on 4 vCPUs (AMD EPYC).", "HSE06 single point with band energies (36 atoms, 18 k-points, bands at 3 k-points, spin-polarised): 84 s on 16 vCPUs (AMD EPYC).", "HSE06 single point, 4 runs (spin-polarised, cell with vacuum): from 13 min (36 atoms, 9 k-points) to 70 min (72 atoms, 3 k-points) on 16 vCPUs (AMD EPYC), summing to 2.5 h.", "Together these used 57 vCPU-hours.", "These runs were for 4 cuts of its faces together."]}}